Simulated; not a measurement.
{"material": "amorphous Al₇₂Sr₁₇Si₁₁ oxynitride with 23% N", "family": "silicate glasses and oxynitrides", "design": {"base": "Al", "second": "Si", "second_percent": 11, "third": "Sr", "third_percent": 17, "fourth": null, "fourth_percent": 0, "nitrogen": 23}, "nominal_atomic_percent": {"Al": 31.06, "N": 13.08, "O": 43.79, "Si": 4.74, "Sr": 7.33}, "method": "One cell of this glass, which learned potentials quenched from the melt and DFT then relaxed. One cell's values scatter about the glass's. Springs kept the hot anions from pairing. So fast a quench leaves more disorder than a real glass has, and the composition may really crystallise or unmix. VASP then calculated the cells in r²SCAN+rVV10 at one k-point, without spin. A cell counts as relaxed if no force is over 0.15 eV/Å. A learned potential proposes how the ions follow a strain or a field, and directions in which it slides are pinned. That can leave one cell's modulus a fifth too high. The moduli are Voigt's averages, an upper bound. Neighbours are counted within 1.32 times the cation's usual distance to its three nearest anions, and their means are over the cations. The mean bond length averages each kind of bond's median. The formation energy is from the elements' crystals and molecules, whose runs had their own cutoff and k-meshes, with no correction. The electrons' responses are plain r²SCAN's. The spectrum is of independent electrons on a finer mesh, with the empty bands raised by HSE06's shift. Tauc's line is fitted where α is 30,000 to 200,000 per cm, and no gap is given where it ends well below the cells' lowest transitions. The index is at 633 nm, from ε∞ in a finite field, with that spectrum's dispersion.", "check_against_measurements": {"summary": "Against measurements on dense films and bulk glasses of oxides and oxynitrides, this method's mean error, and its root-mean-square error in a change, were: density 1% low and 5% (45 cases); Young's modulus 18% low and 21% (29 cases); index 1% high and 3% (34 cases); dielectric constant κ 3% low and 37% (76 cases); Tauc gap 13% low and 23% (31 cases, and 1 with no value). Over amorphous materials of all sorts, they were 1% high and 2% for 50 bond lengths, and 1% high and 13% for 53 coordination numbers. No formation energy or thermal conductivity was compared.", "properties": {"density": {"bar": "met", "least_change_taken_as_resolved": "12%"}, "Young's modulus": {"bar": "missed, with an error in a change of 21% (23% among films), against a bar of 11% and 64% for predicting no change", "least_change_taken_as_resolved": "26%"}, "refractive index": {"bar": "missed, with an error in a change of 4.1% among films, against a bar of 3.5% and 19% for predicting no change", "least_change_taken_as_resolved": "7%"}, "dielectric constant κ": {"bar": "missed, with an error in a change of 37% (45% among films), against a bar of 15% and 90% for predicting no change", "least_change_taken_as_resolved": "57%"}, "Tauc gap": {"bar": "missed, with an error in a change of 23%, against a bar of 9% and 39% for predicting no change", "least_change_taken_as_resolved": "26%"}, "mean bond length": {"bar": "missed, with an error in a change of 2.7% among films, against a bar of 2% and 22% for predicting no change", "least_change_taken_as_resolved": "4%"}, "mean coordination number": {"bar": "missed, with an error in a change of 13% (15% among films), against a bar of 10% and 69% for predicting no change", "least_change_taken_as_resolved": "17%"}}}, "atoms_in_the_cell": {"Al": 31, "N": 13, "O": 44, "Si": 5, "Sr": 7}, "density_g_per_cm3": 3.361, "youngs_modulus_gpa": 107.395, "mean_coordination": 4.628, "mean_bond_length_angstrom": 2.016, "formation_energy_ev_per_atom": -2.758, "static_dielectric_constant": 10.298, "refractive_index": 1.771, "tauc_gap_ev": 4.711, "bulk_modulus_gpa": 83.231, "shear_modulus_gpa": 41.79, "electronic_dielectric_constant": 3.068, "hse06_gap_between_levels_at_gamma_ev": 4.191, "failures": [], "structure_from_the_learned_potential": {"cubic_cell_side_angstrom": 10.754, "positions_angstrom": {"Al": [[1.563, 2.18, 8.985], [5.682, 6.009, 8.634], [1.637, 4.614, 2.295], [6.479, 2.696, 6.003], [1.673, 6.895, 7.47], [1.052, 8.498, 10.025], [3.931, 2.904, 4.582], [8.534, 1.057, 7.383], [10.46, 6.758, 1.088], [6.972, 2.073, 0.519], [4.045, 10.034, 2.146], [6.135, 10.665, 9.022], [5.191, 6.726, 1.064], [2.774, 0.158, 4.788], [4.02, 2.377, 1.524], [6.793, 7.141, 5.606], [4.809, 2.904, 9.41], [3.916, 8.228, 9.284], [8.077, 10.024, 0.361], [3.891, 1.282, 7.281], [5.992, 10.446, 6.039], [1.151, 10.029, 7.383], [4.419, 7.695, 6.317], [10.322, 10.741, 4.949], [4.364, 4.648, 6.725], [7.865, 7.151, 10.26], [6.29, 1.251, 3.348], [1.116, 4.335, 7.025], [6.098, 4.215, 3.271], [7.752, 6.294, 2.481], [2.728, 0.291, 10.126]], "N": [[3.582, 0.608, 1.023], [4.601, 2.758, 6.332], [5.439, 6.239, 6.707], [2.323, 0.682, 8.052], [4.574, 6.687, 10.076], [7.841, 9.382, 2.031], [0.135, 9.7, 8.96], [1.04, 1.17, 10.424], [5.061, 2.612, 3.13], [7.134, 7.736, 3.747], [2.462, 1.888, 4.29], [5.086, 5.739, 2.698], [9.478, 6.979, 2.663]], "O": [[9.489, 6.591, 10.403], [7.953, 2.685, 6.975], [7.775, 4.59, 2.729], [1.235, 10.486, 5.555], [0.943, 8.345, 6.726], [7.376, 6.212, 8.89], [9.905, 9.388, 3.885], [3.098, 2.847, 9.493], [1.305, 6.992, 9.186], [0.287, 5.833, 6.741], [7.024, 0.04, 7.483], [3.668, 7.322, 4.754], [9.495, 1.303, 8.817], [6.684, 4.056, 4.945], [2.817, 3.641, 1.525], [7.89, 8.846, 9.854], [6.968, 6.721, 0.962], [2.686, 5.165, 7.29], [7.471, 1.638, 2.158], [2.793, 9.818, 3.386], [8.392, 6.752, 5.993], [6.66, 1.075, 5.083], [5.187, 4.315, 8.471], [10.547, 1.4, 3.907], [8.137, 3.156, 10.685], [5.359, 2.809, 0.326], [4.195, 0.04, 5.953], [0.544, 5.204, 1.09], [3.752, 4.686, 4.818], [5.027, 8.475, 1.789], [9.603, 0.086, 0.431], [0.563, 3.778, 3.411], [9.45, 10.746, 6.382], [5.088, 1.332, 8.646], [6.894, 0.46, 10.509], [5.569, 10.326, 3.196], [3.274, 7.873, 7.611], [2.337, 6.039, 3.046], [5.112, 9.355, 8.865], [2.695, 9.234, 10.139], [0.679, 3.618, 8.552], [0.639, 8.27, 0.966], [5.878, 8.711, 5.928], [0.545, 3.147, 5.868]], "Si": [[8.78, 8.451, 3.135], [0.922, 2.528, 4.414], [6.373, 8.918, 2.709], [10.423, 0.365, 9.779], [3.798, 5.988, 3.784]], "Sr": [[2.424, 5.074, 10.108], [9.142, 4.735, 5.135], [8.978, 4.216, 8.9], [9.394, 7.944, 7.771], [9.524, 3.02, 1.769], [0.889, 10.689, 1.88], [1.184, 7.857, 4.29]]}}, "structure_relaxed_by_dft": {"cubic_cell_side_angstrom": 10.695, "positions_angstrom": {"Al": [[1.513, 2.225, 8.901], [5.68, 5.966, 8.576], [1.592, 4.59, 2.233], [6.481, 2.641, 5.951], [1.501, 7.044, 7.421], [0.976, 8.473, 10.0], [3.923, 2.839, 4.55], [8.554, 1.081, 7.436], [10.425, 6.791, 1.124], [6.91, 2.174, 0.543], [4.025, 9.935, 2.087], [6.222, 10.409, 9.04], [5.136, 6.644, 1.018], [2.803, 0.08, 4.745], [3.983, 2.342, 1.498], [6.776, 6.996, 5.596], [4.839, 2.805, 9.309], [3.83, 8.177, 9.139], [7.978, 10.141, 0.507], [3.843, 1.22, 7.258], [5.977, 10.34, 6.084], [0.869, 10.129, 7.349], [4.403, 7.631, 6.257], [10.302, 10.658, 4.958], [4.417, 4.545, 6.695], [7.77, 7.296, 10.229], [6.291, 1.186, 3.331], [1.241, 4.326, 6.923], [6.075, 4.15, 3.23], [7.719, 6.199, 2.424], [2.688, 0.341, 10.025]], "N": [[3.559, 0.582, 0.984], [4.622, 2.673, 6.288], [5.417, 6.168, 6.673], [2.197, 0.716, 7.96], [4.533, 6.654, 9.961], [7.786, 9.275, 2.068], [0.014, 9.712, 9.041], [1.023, 1.271, 10.41], [5.052, 2.541, 3.103], [7.07, 7.588, 3.732], [2.456, 1.82, 4.244], [5.041, 5.644, 2.63], [9.444, 6.898, 2.71]], "O": [[9.442, 6.947, 10.385], [7.945, 2.643, 6.929], [7.75, 4.502, 2.669], [1.27, 10.308, 5.439], [0.616, 8.416, 6.803], [7.354, 6.363, 8.831], [9.708, 9.285, 4.057], [3.12, 2.766, 9.375], [1.282, 6.969, 9.146], [0.628, 5.867, 6.367], [7.154, 10.614, 7.469], [3.688, 7.261, 4.684], [9.379, 1.396, 8.92], [6.679, 4.016, 4.906], [2.77, 3.596, 1.488], [7.58, 9.024, 9.858], [6.92, 6.675, 0.933], [2.825, 4.894, 7.379], [7.463, 1.601, 2.133], [2.811, 9.707, 3.336], [8.397, 6.663, 6.005], [6.682, 0.99, 5.072], [5.377, 4.214, 8.43], [10.462, 1.363, 3.91], [8.047, 3.281, 10.628], [5.292, 2.833, 0.319], [4.189, 10.676, 5.931], [0.493, 5.197, 1.029], [3.745, 4.615, 4.778], [4.99, 8.377, 1.752], [9.533, 0.212, 0.591], [0.549, 3.71, 3.342], [9.752, 0.109, 6.581], [5.097, 1.188, 8.579], [6.809, 0.571, 10.488], [5.534, 10.23, 3.16], [3.149, 7.817, 7.453], [2.293, 5.983, 3.025], [5.074, 9.228, 8.607], [2.647, 9.216, 9.99], [0.632, 3.68, 8.455], [0.731, 8.262, 1.05], [5.917, 8.612, 5.896], [0.559, 3.128, 5.818]], "Si": [[8.69, 8.338, 3.197], [0.928, 2.484, 4.375], [6.308, 8.793, 2.72], [10.335, 0.448, 9.852], [3.772, 5.914, 3.734]], "Sr": [[2.433, 5.025, 9.983], [9.196, 4.727, 4.965], [8.844, 4.274, 8.771], [9.004, 8.267, 7.698], [9.577, 2.889, 1.613], [0.968, 10.66, 1.92], [1.117, 7.734, 4.371]]}}, "run_times": ["melt and quench on the learned potential PET-MAD-S 1.6 (with VASP's single points, to correct its pressure), 6 runs (99 to 100 atoms): 2,549 to 2,767 s each on 4 vCPUs (Intel Xeon).", "r²SCAN+rVV10 relaxation in VASP, 6 runs (99 to 100 atoms): 208 to 716 s each on 16 vCPUs (AMD EPYC, Intel Xeon).", "r²SCAN response to a field in VASP, 4 runs (99 to 100 atoms): 747 to 1,230 s each on 16 vCPUs (AMD EPYC, Intel Xeon).", "r²SCAN+rVV10 force constants in VASP, 4 runs (99 to 100 atoms): 644 to 1,065 s each on 16 vCPUs (AMD EPYC, Intel Xeon).", "r²SCAN+rVV10 elastic constants in VASP, 6 runs (99 to 100 atoms): 585 to 1,150 s each on 16 vCPUs (AMD EPYC, Intel Xeon).", "HSE06 levels in VASP, 4 runs (99 to 100 atoms): 82 to 173 s each on 16 vCPUs (AMD EPYC, Intel Xeon).", "r²SCAN optical spectrum in VASP, 4 runs (99 to 100 atoms): 293 to 633 s each on 16 vCPUs (AMD EPYC, Intel Xeon)."]}